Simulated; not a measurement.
{"what": "the Si 2p XPS line at a defect", "defect": "interstitial H", "place": "6.5 Å into the Si from interface 1, the upper (001) face of Si under SiO₂", "stack": "Hf₀.₅Zr₀.₅O₂/SiO₂ on Si(001)", "series": ["XPS lines: interstitial H beside site 52 in a stack of HfO₂/SiO₂ on Si(001), and in stacks of the same bonding, by the high-κ layer's share of Zr"], "model": "The clean cell has 289 atoms and is 10.9 × 10.9 Å in the plane. It repeats 16 Å of Si, 6 Å of amorphous SiO₂, 10 Å of amorphous Hf₀.₅Zr₀.₅O₂ and 6 Å of amorphous SiO₂, with no vacuum. The cell is a periodic stack of 16 Å of Si(001), at its own r²SCAN lattice in the plane, and 10 Å of amorphous Hf₀.₅Zr₀.₅O₂, of about 7.5 g/cm³, with 6 Å of amorphous SiO₂ between them on each side. The channel's two faces have 24 Si–O and 4 Si–H bonds, and 2 Si–Si between their own atoms. The film has just enough oxygen to close every shell. The learned potentials NEP89 and PET-MAD melted the film and cooled it over about 160 ps, with restraints that kept the faces' chosen bonds, the layers and a small dipole, and kept it from crystallising. It was chosen from several such quenches for a clean gap and a weak field in the channel, in r²SCAN, as HfO₂/SiO₂ on Si(001), whose elements were then changed. r²SCAN made and undid 12 defects in it, to let it settle, and relaxed its atoms and its period. A real interface has many local structures, and this is only one model.", "method": "XPS binding energies by ΔSCF in VASP 6.6.1, with plane waves to 420 eV and PAW potentials, in the screened hybrid HSE06, the meta-GGA r²SCAN and the GGA PBEsol, each self-consistent. A binding energy is the total energy with one core electron taken from one atom, less the ground state's, with the atoms held. The valence electrons relax about the hole. The hole is spherical and has no spin, and the other core electrons are frozen, so there are no multiplets, spin–orbit splittings, satellites or widths. The structures were relaxed beforehand in our DFT code's HSE06. The runs have the one k-point (¼, ¼, ¼). The electron leaves the cell, and the hole's periodic images are removed by this study's own solution of Komsa and Pasquarello's model, with the layers' calculated optical permittivities. That leaves a lone hole at its nearest interface, with the thick layer on each side going on for ever, and with any layer of under 8.5 Å between them as it is. No layer has free carriers. The defect has the lowest form that a search found near its site, from starts that were built by rule or proposed by learned potentials. It's named as it was built, and its bonds show what it became. Only a few of the added and near atoms have a hole. Most near ones were picked for a bond to an added atom or for the largest change of their potential in our DFT code, so they aren't typical. Each charge has the spin that a search for lower electronic states found in our DFT code, and keeps it with the hole. Of the charges that stayed at the defect, those given are up to three that HSE06 has lowest as the Fermi level crosses the gap of Si, with the one at its top, and the neutral one of a bare O vacancy. None under −4 was tried, and those over +4 only for some impurities and added protons. The defect's own images are removed by that model too, with static permittivities, and its cell is lined up with the clean stack at the far atoms. The PAW files are H, Hf_sv_GW, O, Si_GW and Zr_sv. VASP's warning from BRMIX comes once, as a charged cell's run starts from neutral atoms' densities, and is harmless there. Where mixing didn't settle, a run went on by direct minimisation, and any error from FEXCP is that first try's.", "known_errors": "Against measurements, this study's HSE06 values (r²SCAN's at metals) were off on average by 0.32 eV (28.4%) in 55 shifts of atoms at interfaces or defects (with the right sign in 50 of the 51 of 0.3 eV or more), 0.33 eV (12.1%) in 16 shifts between layers (with the right sign in 16 of the 16 of 0.3 eV or more) and 0.42 eV (42% of a typical shift of 1 eV) in 38 lines counted from another element's or from a metal's Fermi level. Our marks are 25% with nine right signs in ten for each of the first two groups, and 0.5 eV for the third. By those, the first misses. Without GeO₂'s values, whose miss led us to change Ge's PAW file, the first group was 0.29 eV (26.6%) off, and the first misses. 49 more measured values have no calculated one. A measured peak's assignment to a bonding is itself often inferred, and some were measured on another shell, as Ga's and Ge's 3d. Of the shifts in the first two groups, Si's 36 were 0.20 eV (10.8%) off. As a test of the frozen core, HSE06's shifts between gas molecules were set against all-electron ΔSCF in PySCF: Si 2p was, on average over 5 shifts, 0.26 eV (12%) too large. In r²SCAN, a cell of twice the area moved six shifts in three clean stacks by up to 0.04 eV (4% of a shift of 1 eV), and a 4 × 4 mesh of k-points by up to 0.01. A shift between two layers includes this model's interface dipole. Its error can only be judged from the band offsets, which have the functional's own error too. In our DFT code's HSE06 its barrier for holes from Si into amorphous SiO₂, as a mean over its interfaces, is 0.60 eV (13%) under the median of 4 laboratories' measurements. Over this study's defects the size checks average 0.02, 0.03 and 0.07 eV at charges 0, ±1 and ±2 (about 9, 3 and 6% of the initial-state changes), though far-reaching forms have none. At ±3 and ±4, where few have one, the correction for the defect's images averages 0.4 eV (25%). No higher charge has one, so those are the least sure. ", "notes": ["No value is given where the hole pulls an empty level under the filled ones, and draws electrons into it, which sudden photoemission need not do. That is so in r²SCAN and PBEsol for Si52 in charge +1 and Si47 in charge +1."], "conventions": "A shift is positive where the binding energy is higher, and counts from a layer's mean line in the clean stack: Si 2p from that of the Si. A mean line is that of the layer's regular inner atoms, with their mean initial state and the mean screening of up to three of them. A shift's initial-state part is that of the core's Kohn–Sham level in the ground state, and its final-state part is the rest, which comes from how the hole is screened. Each binding energy is calculated as a difference from the same line in a gas, and put on an absolute scale by the measured Si 2p at 107.3 eV in SiH₄ (as given in Ozaki, arXiv:1607.05544, 2016). A shift uses no measured value. The valence edge of Si is its bulk's, at the layer's middle in the clean stack, in each functional's own bands, and a crystal's includes spin–orbit coupling. Its distance from this cell's last filled level is our DFT code's, with r²SCAN's for PBEsol. A measurement from the Fermi level is higher by that level's height over the edge. An IAO charge is an atom's charge in our DFT code's intrinsic atomic orbitals, in HSE06, without the hole. Atoms keep their numbers in the clean stack. A depth counts from the plane that divides two layers, which an interface's own atoms can lie on either side of. Interface 1 is the upper (001) face of Si under SiO₂. Interface 2 is the first interface of SiO₂ with Hf₀.₅Zr₀.₅O₂. Interface 3 is the second interface of SiO₂ with Hf₀.₅Zr₀.₅O₂. Interface 4 is the lower (001) face of Si under SiO₂. Added atoms follow the last. A change is an atom's binding energy with the defect, less its own in the clean stack. Places in Å count from the defect's centre, with z across the layers. A size check is what a cell of twice the area, relaxed again, would add to a line's initial-state part, going by the potential at that atom in our DFT code's HSE06. The values don't include it.", "mean_lines_of_the_clean_stack": [{"line": "Si 2p", "layer": "Si", "inner_atoms": 64, "of_which_a_hole_counts_in_the_mean": 1, "shift_eV": "the zero", "Si 2p binding energy from the valence edge of Si, eV": {"HSE06": 99.13, "r²SCAN": 99.28, "PBEsol": 99.59}, "standard_deviation_of_their_initial_state_shifts_in_PBEsol_eV": 0.07, "slope_of_the_layer's_initial_state_shifts_along_z_in_PBEsol_eV_per_nm": 0.03, "part of the line that is screening by the other layers, in the continuum model, eV": 0.02}, {"line": "Si 2p", "layer": "amorphous SiO₂ between interfaces 1 and 2", "inner_atoms": 9, "of_which_a_hole_counts_in_the_mean": 3, "shift_eV": {"HSE06": 3.72, "r²SCAN": 3.81, "PBEsol": 3.43}, "Si 2p binding energy from the valence edge of Si, eV": {"HSE06": 102.85, "r²SCAN": 103.09, "PBEsol": 103.02}, "standard_deviation_of_their_initial_state_shifts_in_PBEsol_eV": 0.22, "slope_of_the_layer's_initial_state_shifts_along_z_in_PBEsol_eV_per_nm": -0.39, "part of the line that is screening by the other layers, in the continuum model, eV": -0.54}, {"line": "Si 2p", "layer": "amorphous SiO₂ between interfaces 3 and 4", "inner_atoms": 8, "of_which_a_hole_counts_in_the_mean": 3, "shift_eV": {"HSE06": 3.92, "r²SCAN": 4.01, "PBEsol": 3.6}, "Si 2p binding energy from the valence edge of Si, eV": {"HSE06": 103.05, "r²SCAN": 103.29, "PBEsol": 103.19}, "standard_deviation_of_their_initial_state_shifts_in_PBEsol_eV": 0.53, "slope_of_the_layer's_initial_state_shifts_along_z_in_PBEsol_eV_per_nm": -0.11, "part of the line that is screening by the other layers, in the continuum model, eV": -0.56}], "the_same_atoms_in_the_clean_stack": [{"atom": "Si52", "place": "7.2 Å into the Si from interface 1", "bonds_angstrom": {"Si44": 2.355, "Si60": 2.355, "Si63": 2.358, "Si47": 2.369}, "iao_charge": 0.0, "Si 2p shift, eV": {"HSE06": 0.01, "r²SCAN": 0.01, "PBEsol": 0.01}, "parts_of_PBEsol's_shift_eV": {"initial_state": 0.01, "final_state": 0.0}}, {"atom": "Si47", "place": "7.2 Å into the Si from interface 4", "bonds_angstrom": {"Si39": 2.358, "Si55": 2.36, "Si36": 2.367, "Si52": 2.369}, "iao_charge": 0.0, "Si 2p shift, eV": {"HSE06": 0.03, "r²SCAN": 0.03, "PBEsol": 0.03}, "parts_of_PBEsol's_shift_eV": {"initial_state": 0.04, "final_state": -0.01}}], "with_the_defect": [{"charge": "+1", "net_spin_moment_mu_B": 0, "Fermi levels at which our DFT code's HSE06 has it lowest of the charges that stayed at the defect, in eV over the valence edge of Si where that layer comes nearest, in a gap of 1.13 eV": [0.0, 0.79], "place": "7.8 Å into the Si from interface 4", "new_bonds_angstrom": {"Si47–H290": 1.6, "Si52–H290": 1.6}, "broken_bonds_angstrom": {"Si47–Si52": 3.18}, "atoms_with_a_hole": [{"atom": "Si52", "which": "bonded to the added H", "place": "7.0 Å into the Si from interface 1", "bonds_angstrom": {"H290": 1.595, "Si44": 2.33, "Si60": 2.334, "Si63": 2.34}, "iao_charge": 0.22, "Si 2p shift, eV": {"HSE06": 1.06}, "change_eV": {"HSE06": 1.05}, "size_check_eV": 0.02}, {"atom": "Si47", "which": "bonded to the added H", "place": "7.0 Å into the Si from interface 4", "bonds_angstrom": {"H290": 1.598, "Si55": 2.332, "Si39": 2.341, "Si36": 2.347}, "iao_charge": 0.22, "Si 2p shift, eV": {"HSE06": 1.08}, "change_eV": {"HSE06": 1.05}, "size_check_eV": 0.02}], "near_atoms_angstrom": {"H290": [0.0, 0.0, 0.0], "Si52": [-0.98, -0.82, 0.95], "Si47": [0.86, 1.04, -0.86], "Si39": [2.09, -0.56, -2.04], "Si63": [0.62, -2.01, 2.17], "Si44": [-2.2, -1.98, -0.66], "Si55": [2.04, 2.21, 0.77], "Si36": [-0.77, 2.22, -2.07], "Si60": [-2.15, 0.82, 2.15], "Si31": [0.6, -1.91, -3.25], "Si53": [1.96, -3.31, 0.72], "Si48": [3.36, -1.93, -0.6], "Si34": [-0.78, -3.31, -1.97], "Si71": [1.94, -0.57, 3.47], "Si64": [3.33, 0.77, 2.12], "Si35": [-3.48, -0.53, -1.99], "Si28": [-2.12, 0.79, -3.4]}, "PBEsol's initial-state changes of the near atoms' lines, with no hole, eV": {"Si52 2p": 0.84, "Si47 2p": 0.84, "Si39 2p": 0.31, "Si63 2p": 0.3, "Si44 2p": 0.31, "Si55 2p": 0.31, "Si36 2p": 0.32, "Si60 2p": 0.32, "Si31 2p": 0.26, "Si53 2p": 0.25, "Si48 2p": 0.25, "Si34 2p": 0.26, "Si71 2p": 0.25, "Si64 2p": 0.25, "Si35 2p": 0.25, "Si28 2p": 0.26}}, {"charge": "−1", "net_spin_moment_mu_B": 0, "Fermi levels at which our DFT code's HSE06 has it lowest of the charges that stayed at the defect, in eV over the valence edge of Si where that layer comes nearest, in a gap of 1.13 eV": [0.79, 1.13], "place": "7.4 Å into the Si from interface 4", "new_bonds_angstrom": {"Si52–H290": 1.72}, "atoms_with_a_hole": [{"atom": "Si52", "which": "bonded to the added H", "place": "7.4 Å into the Si from interface 1", "bonds_angstrom": {"H290": 1.723, "Si44": 2.333, "Si63": 2.335, "Si47": 2.344, "Si60": 2.525}, "iao_charge": 0.07, "Si 2p shift, eV": {"HSE06": -0.44, "r²SCAN": -0.44, "PBEsol": -0.38}, "parts_of_PBEsol's_shift_eV": {"initial_state": -0.39, "final_state": 0.01}, "change_eV": {"HSE06": -0.45, "r²SCAN": -0.44, "PBEsol": -0.39}, "parts_of_PBEsol's_change_eV": {"initial_state": -0.4, "final_state": 0.01}, "size_check_eV": -0.02}, {"atom": "Si47", "which": "2.7 Å from the defect's centre", "place": "7.1 Å into the Si from interface 4", "bonds_angstrom": {"Si52": 2.344, "Si55": 2.35, "Si39": 2.351, "Si36": 2.354}, "iao_charge": 0.0, "Si 2p shift, eV": {"HSE06": -0.45, "r²SCAN": -0.43, "PBEsol": -0.35}, "parts_of_PBEsol's_shift_eV": {"initial_state": -0.31, "final_state": -0.04}, "change_eV": {"HSE06": -0.49, "r²SCAN": -0.47, "PBEsol": -0.38}, "parts_of_PBEsol's_change_eV": {"initial_state": -0.35, "final_state": -0.03}, "size_check_eV": -0.05}], "near_atoms_angstrom": {"H290": [0.0, 0.0, 0.0], "Si52": [-1.04, 1.02, 0.93], "Si53": [1.45, -1.49, 1.1], "Si39": [1.52, 1.25, -1.58], "Si34": [-1.28, -1.51, -1.58], "Si63": [0.14, -0.18, 2.54], "Si47": [0.15, 2.65, -0.28], "Si44": [-2.66, -0.14, -0.28], "Si31": [0.11, -0.12, -2.84], "Si48": [2.85, -0.14, -0.22], "Si45": [0.1, -2.86, -0.25], "Si60": [-2.49, 2.5, 2.36], "Si71": [1.47, 1.22, 3.86], "Si66": [-1.21, -1.5, 3.92], "Si55": [1.5, 3.97, 1.12], "Si49": [-3.98, -1.48, 1.11], "Si36": [-1.25, 3.97, -1.62]}, "PBEsol's initial-state changes of the near atoms' lines, with no hole, eV": {"Si52 2p": -0.4, "Si53 2p": -0.31, "Si39 2p": -0.28, "Si34 2p": -0.27, "Si63 2p": -0.4, "Si47 2p": -0.35, "Si44 2p": -0.34, "Si31 2p": -0.22, "Si48 2p": -0.23, "Si45 2p": -0.23, "Si60 2p": -0.49, "Si71 2p": -0.22, "Si66 2p": -0.23, "Si55 2p": -0.18, "Si49 2p": -0.17, "Si36 2p": -0.19}}], "agreement_of_the_functionals_on_the_changes": {"margin": 0.1, "all methods": {"on_each_atom's_sign": {"agree": 2, "disagree": 0}, "on_each_pair's_order": {"agree": 0, "disagree": 0, "too_close_to_tell": 1}}, "r²SCAN against HSE06": {"on_each_atom's_sign": {"agree": 2, "disagree": 0}, "on_each_pair's_order": {"agree": 0, "disagree": 0, "too_close_to_tell": 1}, "mean_difference": 0.015, "mean_absolute_difference_as_percent_of_the_mean_size": 3.2, "mean_absolute_difference_in_changes_between_atoms_as_percent_of_their_mean_size": null}, "PBEsol against HSE06": {"on_each_atom's_sign": {"agree": 2, "disagree": 0}, "on_each_pair's_order": {"agree": 0, "disagree": 0, "too_close_to_tell": 1}, "mean_difference": 0.085, "mean_absolute_difference_as_percent_of_the_mean_size": 18.1, "mean_absolute_difference_in_changes_between_atoms_as_percent_of_their_mean_size": null}}, "median minutes for one hole on 32 CPUs, with each functional starting from the last one's orbitals": {"PBEsol": 8.3, "r²SCAN": 8.6, "HSE06": 53.5}, "run_times": ["single points of the ground state in VASP, in PBEsol, then r²SCAN, then HSE06, 3 runs (289 to 290 atoms): 5,223 to 6,890 s each on 32 vCPUs (AMD EPYC).", "single points with a core hole in VASP, in PBEsol, then r²SCAN, then HSE06, 13 runs (289 to 290 atoms): 3,311 to 5,067 s each on 32 vCPUs (AMD EPYC, Intel Xeon)."]}